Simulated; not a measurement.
{"formula": "KBr", "space_group": "Fm-3m", "property": "sound speeds, the Debye temperature, and rough estimates of the thermal conductivity", "method": {"name": "Christoffel's equation for sound, starting from the crystal as relaxed in BLYP", "program": "dft", "run_in": "BLYP", "by_quantity": ["Debye temperature, longitudinal speed of sound, transverse speed of sound: BLYP, from the elastic constants"], "in_general": "The elastic constants, from strained cells in the ground state's own method, give the speeds and the Debye temperature. Cahill's model gives the conductivity of a glass, and Slack's formula a rough one for the crystal, with no scattering calculated and the anharmonicity guessed from Poisson's ratio. In our test on 51 measured crystals, with r²SCAN's elastic constants, Slack's was typically off by a factor of 2.6, either way. The ground state's own program gives the stresses. Our own scripts fit the elastic constants to them, and apply the published formulas."}, "values": {"longitudinal_sound_speed_of_a_polycrystal_in_km/s": 2.94, "shear_sound_speed_of_a_polycrystal_in_km/s": 1.69, "Debye_mean_of_the_sound_speeds_in_km/s": 1.86, "highest_sound_speed_in_any_direction_in_km/s": 3.24, "lowest_sound_speed_in_any_direction_in_km/s": 1.48, "acoustic_impedance_of_a_polycrystal_in_MRayl": 7.3, "Debye_temperature_from_the_elastic_constants_in_K": 162, "least_lattice_thermal_conductivity_at_300_K_by_Cahill's_model_in_W/(m_K)": 0.3, "lattice_thermal_conductivity_at_300_K_by_Slack's_formula_in_W/(m_K)": 2.6}, "structure": {"cell": {"a": 6.816}, "sites": [["K", "4a", 0, 0, 0], ["Br", "4b", 0.5, 0.5, 0.5]], "relaxed_in": "BLYP", "starting_structure": "a measured one from the Crystallography Open Database"}, "notes_on_the_results": {"notes": ["Sound, from the elastic constants by the DFT code's BLYP: in a polycrystal 2.94 km/s lengthwise and 1.69 in shear, from a bulk modulus of 12.0 GPa, a shear modulus of 7.1 GPa and a density of 2.50 g/cm³. Its acoustic impedance is 7.3 MRayl.", "The three waves' speeds in km/s are 3.24, 1.48 and 1.48 along a. Over all directions they range from 1.48 to 3.24.", "Debye temperature: 162 K, from a mean speed of 1.86 km/s, which is over the single crystal's directions and weights the slowest waves most.", "Cahill's model gives 0.30 W/(m K) at 300 K for the conductivity that its lattice would have as a glass, which is roughly the least that it could have.", "Slack's formula gives 2.6 W/(m K) at 300 K, for 2 atoms in the primitive cell and a Grüneisen parameter of 1.51, which is only guessed from Poisson's ratio, 0.25. No scattering of phonons was calculated."]}, "run_times": {"this_calculation": ["BLYP relaxation in a fixed cell for the elastic constants, 2 runs (2 atoms, 6×6×6 k-mesh, 1 step): 1 s each on 4 vCPUs (Intel Xeon)."]}}